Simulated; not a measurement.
{"formula": "InZr4Se8", "space_group": "R-3m", "property": "orbital make-up of the electronic states", "method": {"name": "r²SCAN+rVV10, with Löwdin's projections of the states", "program": "our DFT code", "known_error": "In our tests on 61 crystals, our DFT code and VASP agreed within 0.05 eV on a centre and 1 point on a share nine times in ten, but another choice of orbitals often changes a share by 10 to 60% of itself, and typically moves a centre by 0.1 eV, or by 0.3 for an early metal's d and 0.7 for a metal's p."}, "notes": ["Our DFT code projects the states on free atoms' orbitals, made orthogonal by Löwdin's method, and our own script averages over energy, so counts and shares are approximate.", "A shell's centre is the mean energy of the middle 80% of its filled states, over all its element's atoms, and its marks are the means around their 10% and 90% points. Its count includes its share of the bonds, so a formally empty shell has one too.", "Energies are from the Fermi level, and states are counted down to −17 eV. A shell may have gaps between its marks, so its centre is a mean and needn't be a level. Weight in a distant band can pull a mark far out, and the centre too.", "Densities of states are of both spins, and are converged to about 5%, except beside narrow peaks and in dips. Those at the Fermi level are averaged over about 0.1 eV, so beside a steep edge they take in its tail.", "The rest of the states lies in shells that aren't named, such as most elements' outer s, or in no orbital, as between the atoms. Most metals' empty p shells aren't projected on, so their neighbours' counts and shares take in part of that weight.", "These states are calculated without spin–orbit coupling, which would split In 5p and Se 4p."], "values": {"filled_shells": {"In 5s": {"electrons_per_atom": 1.7, "centre_eV": -3.92, "lower_mark_eV": -7.7, "upper_mark_eV": -1.0}, "In 5p": {"electrons_per_atom": 1.1, "centre_eV": null, "lower_mark_eV": null, "upper_mark_eV": -3.4}, "Zr 4d": {"electrons_per_atom": 2.8, "centre_eV": null, "lower_mark_eV": null, "upper_mark_eV": -1.1}, "Se 4p": {"electrons_per_atom": 4.5, "centre_eV": -3.58, "lower_mark_eV": -5.2, "upper_mark_eV": -2.1}}, "states_at_the_fermi_level_per_eV_per_atom": 0.32, "mean_states_per_eV_per_atom_in_ranges_from_the_fermi_level": {"−1.5 to 0 eV": 0.17, "−0.3 to 0 eV": 0.23, "0 to 0.3 eV": 0.42, "0 to 1.5 eV": 0.58}, "shares_at_the_fermi_level_percent": {"Zr 4d": 74, "Se 4p": 17, "In 5s": 2, "In 5p": 1, "the rest": 6}, "states_at_the_fermi_level_per_eV_per_atom_of_its_element": {"In 5s": 0.087, "In 5p": 0.028, "Zr 4d": 0.78, "Se 4p": 0.09}}, "structure": {"cell": {"a": 7.527, "c": 21.907}, "sites": [["In", "3a", 0, 0, 0], ["Zr", "3b", 0, 0, 0.5], ["Zr", "9d", 0.5, 0, 0.5], ["Se", "6c", 0, 0, 0.2392], ["Se", "18h", 0.166, 0.834, 0.5737]], "relaxed_in": "r²SCAN+rVV10", "starting_structure": "a calculated one from the Alexandria database"}, "ground_state": {"method": "r²SCAN+rVV10", "program": "our DFT code", "energy_above_hull_meV_per_atom": 21, "magnetic_order": "none"}, "notes_on_the_results": {"notes": ["Part of In 5p lies far down, among the s bands, which pull its lower mark down to −13.9 eV, and can pull its centre too, which comes out at −6.86 eV, so neither is given as a value.", "Part of Zr 4d lies far down, among the s bands, which pull its lower mark down to −9.6 eV, and can pull its centre too, which comes out at −3.76 eV, so neither is given as a value.", "Within 1.5 eV of the Fermi level the density of states, per eV and atom and averaged over about 0.1 eV, is highest (0.80) at +0.65 eV. Within 1.5 eV of the Fermi level it is lowest (0.039) at −0.55 eV."]}, "run_times": {"this_property": ["Our DFT code, r²SCAN+rVV10 single point with density of states (13 atoms, 6×6×6 k-mesh, 11×11×11 k-mesh for the density of states): 55 s on 16 vCPUs (AMD EPYC)."]}}